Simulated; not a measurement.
{"material": "CoSi on AlN(10-10)", "family": "contacts to nitride semiconductors", "design": {"semiconductor": "AlN", "face": "(10-10)", "contact": "CoSi"}, "name": "CoSi on AlN(10-10)", "semiconductor": "AlN", "semiconductor_face": "(10-10)", "contact": "CoSi", "contact_structure": "FeSi type", "contact_space_group": "P2_13", "spin": "none, so any magnetic order is left out", "terminating_element": null, "segregated_element": null, "method": "Periodic cells of alternating semiconductor and contact, each with two interfaces and its own orientation of the contact, which takes the strain. The learned potential PET-MAD chose each cell's endings and arrangement. Our DFT code then relaxed all but the semiconductor's middle in r²SCAN (PAW, 480 eV). A barrier joins r²SCAN's Fermi level to the bulk's HSE06 band edges through the electrostatic potential in that middle, with spin–orbit coupling in the valence edge. It and the interface energy are means of the cell's two interfaces. The interface energy is against the bulk semiconductor and the strained contact, whose strain energy is the learned potential's, at the chemical potentials given, which are in the middle of any range that is left free, and against the pure element for any added atoms. That with no reservoir has each cell at the potentials that favour it least, of those that the two crystals allow. A relaxation has settled once its forces are under 0.12 eV/Å and the next step promises under 0.03 eV, or once they are under 0.35 eV/Å and two steps have gained under 0.03 eV.", "check_against_measurements": {"summary": "This method failed its comparison with measurements on such contacts. Against published electron barriers of 13 contacts on GaN and AlN, it was 1.16 eV off (root mean square), though studies of n-type and p-type layers differ by more than that among themselves. Within one study, the difference between two contacts was 1.00 eV off, which is worse than the 0.42 eV of predicting none. AlGaN₂, BN, most compounds and interface energies are unchecked. That comparison came before the search was made to favour stoichiometric faces, and a rerun of most of its cases was still worse than predicting none. The calculated gaps of GaN and AlN are 3.15 and 5.61 eV, against a measured 3.43 (Liu et al., MRS Proceedings) and 6.02 (Physical Review B 82, 075208, 2010). So these values are this method's, and aren't known to be a real contact's.", "properties": {}}, "notes": ["with one cell, the barrier is that of the arrangement found, and another search could give a different one", "every interface is clean and at 0 K; the search lets the outer 3 to 4 Å of each crystal mix, which for a reactive metal can take up most or all of the contact, as that may be only 11 Å thick", "the search is short and can miss the lowest arrangement, and the barriers have no image lowering or band bending", "the k-mesh is shifted to leave out the zone's centre, so states at a band's very edge aren't sampled; a negative barrier means that the Fermi level lies in the band, and its size is rough", "VASP supplied the band edges' small steps from the k-mesh to the true extrema, and the spin–orbit shift", "in choosing the cells, any more or less N than a stoichiometric face has was priced at whichever end of the semiconductor's range of chemical potentials favours it least"], "electron_barrier_eV": 2.77, "hole_barrier_eV": 2.83, "hse06_band_gap_eV": 5.61, "interface_energy_J_per_m2": 2.75, "interface_energy_with_no_reservoir_J_per_m2": 2.88, "values_are": "means over the cells", "cells_without_a_result": 0, "barrier_standard_error_eV": 0.27, "barrier_standard_error_is": "from the 0.27 eV by which such a contact's cells usually scatter", "chemical_potentials_against_the_elements_eV": {"Al": -1.63, "N": -1.63, "Co": -0.49, "Si": -0.49}, "cells": [{"contact_face": "(100)", "contact_strains_percent": [7.0, 0.2], "area_angstrom2": 61.8, "formula": "Al72Co36N72Si38", "electron_barrier_eV": 2.77, "hole_barrier_eV": 2.83, "interface_energy_J_per_m2": 2.75, "rough_electron_barriers_at_the_semiconductors_upper_and_lower_faces_from_the_field_in_its_middle_eV": [2.84, 2.71], "k_mesh": [4, 4, 1], "largest_force_eV_per_angstrom": 0.086, "relaxation_settled": true, "thickest_mixed_layer_angstrom": 0.0, "contact_atoms": 74, "contact_atoms_over_3.6_angstrom_from_the_semiconductors": 50, "structure_from_the_learned_potential": {"lattice_angstrom": [[-6.212, 0.0, 0.0], [-3.106, -9.947, 0.0], [0.634, -4.894, 38.316]], "species": ["Co", "Si", "Co", "Co", "Si", "Si", "Si", "Co", "Si", "Co", "Co", "Si", "Co", "Co", "Si", "Co", "Si", "Si", "Co", "Si", "Si", "Co", "Co", "Si", "Si", "N", "Al", "N", "Al", "N", "Al", "Al", "N", "Al", "N", "Al", "N", "N", "N", "Al", "Al", "N", "N", "Al", "Al", "Al", "Al", "N", "N", "N", "N", "N", "Al", "Al", "N", "Al", "Al", "Al", "N", "Al", "N", "Al", "N", "Al", "N", "Al", "N", "Al", "N", "Al", "N", "Al", "N", "Al", "N", "Al", "N", "Al", "N", "Al", "N", "Al", "N", "Al", "N", "Al", "N", "Al", "N", "Al", "N", "Al", "N", "Al", "N", "Al", "N", "Al", "N", "Al", "N", "Al", "N", "Al", "N", "Al", "N", "Al", "N", "Al", "N", "Al", "N", "Al", "N", "Al", "N", "Al", "N", "Al", "N", "Al", "N", "Al", "N", "Al", "N", "Al", "N", "Al", "N", "Al", "N", "Al", "N", "Al", "N", "Al", "Al", "Al", "N", "Al", "N", "N", "N", "N", "N", "Al", "Al", "Al", "Al", "N", "N", "Al", "Al", "N", "N", "N", "Al", "N", "Al", "N", "Al", "Al", "N", "Al", "N", "Al", "N", "Si", "Si", "Co", "Co", "Si", "Si", "Co", "Si", "Si", "Co", "Si", "Co", "Co", "Co", "Si", "Co", "Co", "Si", "Si", "Si", "Si", "Co", "Co", "Co", "Si", "Co", "Co", "Co", "Si", "Si", "Si", "Si", "Si", "Si", "Co", "Co", "Co", "Co", "Co", "Co", "Si", "Si", "Si", "Si", "Si", "Si", "Co", "Co", "Co"], "cartesian_positions_angstrom": [[-5.454, -2.06, -16.449], [-1.397, -1.039, -16.435], [-5.47, -8.686, -16.392], [-2.39, -5.423, -16.396], [-7.612, -7.738, -16.309], [-4.511, -4.523, -16.318], [-7.061, -3.827, -15.644], [-3.017, -2.788, -15.599], [-3.888, -0.543, -15.499], [-3.085, -9.387, -15.479], [-6.147, -6.117, -15.476], [-3.957, -7.198, -15.422], [-0.872, -1.851, -14.428], [-7.024, -8.504, -14.263], [-4.8, -2.912, -14.278], [-3.973, -5.272, -14.153], [-8.016, -6.195, -14.08], [-4.925, -9.444, -13.953], [-6.406, -4.392, -13.528], [-2.388, -3.561, -13.517], [-5.44, -0.121, -13.495], [-3.291, -1.324, -13.314], [-3.291, -7.844, -13.207], [-5.63, -6.793, -13.113], [-6.32, -2.456, -12.543], [-6.126, -6.834, -11.319], [-3.138, -5.053, -11.291], [-3.086, -6.936, -11.29], [-6.237, -4.924, -11.221], [-3.132, -1.839, -11.196], [-3.12, -0.008, -11.164], [-3.111, -9.824, -11.128], [-6.248, -1.835, -10.977], [-7.726, -7.432, -10.411], [-4.648, -4.38, -10.345], [-4.621, -7.446, -10.345], [-1.612, -4.396, -10.327], [-4.69, -9.33, -10.305], [-7.738, -9.314, -10.298], [-4.609, -2.488, -10.264], [-1.662, -2.497, -10.244], [-7.746, -6.867, -8.586], [-4.651, -6.862, -8.556], [-4.657, -4.97, -8.521], [-7.777, -4.979, -8.512], [-4.647, 0.017, -8.49], [-1.565, 0.008, -8.487], [-4.652, -1.887, -8.497], [-1.581, -1.89, -8.489], [-6.217, -4.377, -7.642], [-3.107, -9.348, -7.633], [-3.113, -4.382, -7.623], [-3.092, -7.447, -7.647], [-6.206, -7.443, -7.637], [-6.21, -9.339, -7.612], [-6.219, -2.478, -7.612], [-3.117, -2.484, -7.579], [-3.107, -4.968, -5.82], [-3.103, -6.865, -5.85], [-6.212, -4.96, -5.828], [-6.212, -6.858, -5.846], [-3.106, -9.931, -5.822], [-6.213, -1.885, -5.833], [-6.212, -9.93, -5.813], [-3.108, -1.881, -5.816], [-4.659, -7.446, -4.931], [-4.659, -9.345, -4.931], [-7.765, -7.446, -4.931], [-7.765, -9.345, -4.931], [-1.553, -2.472, -4.931], [-1.553, -4.371, -4.931], [-4.659, -2.472, -4.931], [-4.659, -4.371, -4.931], [-1.553, -4.959, -3.138], [-7.765, -6.858, -3.138], [-4.659, -4.959, -3.138], [-4.659, -6.858, -3.138], [-7.765, -9.932, -3.138], [-4.659, -1.885, -3.138], [-4.659, -9.932, -3.138], [-1.553, -1.885, -3.138], [-3.106, -7.446, -2.242], [-3.106, -9.345, -2.242], [-6.212, -7.446, -2.242], [-6.212, -9.345, -2.242], [-6.212, -2.472, -2.242], [-6.212, -4.371, -2.242], [-3.106, -2.472, -2.242], [-3.106, -4.371, -2.242], [-6.212, -4.959, -0.448], [-6.212, -6.858, -0.448], [-3.106, -4.959, -0.448], [-3.106, -6.858, -0.448], [-6.212, -9.932, -0.448], [-3.106, -1.885, -0.448], [-3.106, -9.932, -0.448], [-6.212, -1.885, -0.448], [-7.765, -7.446, 0.448], [-7.765, -9.345, 0.448], [-4.659, -7.446, 0.448], [-4.659, -9.345, 0.448], [-4.659, -2.472, 0.448], [-4.659, -4.371, 0.448], [-1.553, -2.472, 0.448], [-1.553, -4.371, 0.448], [-4.659, -4.959, 2.242], [-4.659, -6.858, 2.242], [-1.553, -4.959, 2.242], [-7.765, -6.858, 2.242], [-4.659, -9.932, 2.242], [-1.553, -1.885, 2.242], [-7.765, -9.932, 2.242], [-4.659, -1.885, 2.242], [-6.212, -7.446, 3.138], [-6.212, -9.345, 3.138], [-3.106, -7.446, 3.138], [-3.106, -9.345, 3.138], [-3.106, -2.472, 3.138], [-3.106, -4.371, 3.138], [-6.212, -2.472, 3.138], [-6.212, -4.371, 3.138], [-3.106, -4.959, 4.931], [-3.106, -6.858, 4.931], [-6.212, -4.959, 4.931], [-6.212, -6.858, 4.931], [-3.106, -9.932, 4.931], [-6.212, -1.885, 4.931], [-6.212, -9.932, 4.931], [-3.106, -1.885, 4.931], [-4.658, -7.446, 5.827], [-4.658, -9.344, 5.844], [-7.766, -7.454, 5.82], [-7.762, -9.351, 5.848], [-1.553, -2.469, 5.814], [-1.555, -4.367, 5.817], [-4.659, -2.47, 5.822], [-4.66, -4.371, 5.834], [-7.775, -4.968, 7.582], [-4.665, -4.963, 7.613], [-1.544, 0.019, 7.636], [-1.55, -1.878, 7.614], [-4.642, 0.015, 7.644], [-7.769, -6.865, 7.622], [-4.659, -1.886, 7.633], [-4.658, -6.862, 7.64], [-6.239, -4.374, 8.493], [-3.1, -4.371, 8.502], [-6.223, -2.477, 8.488], [-3.094, -2.466, 8.492], [-6.22, -7.464, 8.507], [-3.1, -7.453, 8.523], [-3.094, -9.345, 8.552], [-6.19, -9.352, 8.58], [-6.319, -4.981, 10.249], [-3.059, -4.968, 10.271], [-3.084, -1.85, 10.3], [-6.239, -1.869, 10.306], [-6.258, -6.881, 10.314], [-6.162, 0.017, 10.34], [-3.086, -6.861, 10.352], [-3.064, 0.033, 10.407], [-4.698, -4.321, 11.0], [-4.664, -2.365, 11.133], [-1.57, -2.48, 11.168], [-1.582, -4.315, 11.203], [-4.676, -7.411, 11.219], [-7.738, -9.419, 11.284], [-7.779, -7.538, 11.286], [-4.56, -9.325, 11.309], [-4.78, -4.975, 12.558], [-4.081, -9.261, 13.103], [-4.898, -0.373, 13.222], [-1.802, -3.829, 13.298], [-7.046, -6.033, 13.474], [-3.907, -2.585, 13.512], [-4.886, -6.905, 13.529], [-6.465, -2.064, 13.962], [-6.396, -8.756, 14.12], [-8.617, -7.715, 14.18], [-3.163, -5.486, 14.239], [-2.384, -1.014, 14.246], [-5.565, -4.24, 14.398], [-0.229, -0.107, 15.422], [-4.321, -1.028, 15.466], [-3.315, -3.421, 15.519], [-6.463, -6.781, 15.554], [-4.282, -7.76, 15.558], [-7.428, -4.378, 15.574], [-7.98, -8.341, 16.31], [-1.731, -1.66, 16.328], [-5.751, -9.386, 16.397], [-5.734, -2.675, 16.418], [-2.641, -6.073, 16.433], [-4.848, -4.989, 16.403], [-4.83, -6.984, 17.63], [-1.741, -3.627, 17.642], [-4.85, -0.341, 17.599], [-3.872, -9.354, 17.662], [-6.971, -6.006, 17.692], [-3.872, -2.673, 17.684], [-6.411, -8.741, 18.481], [-3.311, -5.418, 18.51], [-6.408, -2.102, 18.507], [-2.428, -7.703, 18.531], [-5.534, -4.349, 18.565], [-2.423, -1.054, 18.551], [-6.43, -6.766, 19.741], [-3.331, -3.43, 19.768], [-0.212, -0.144, 19.757], [-4.289, -7.723, 19.814], [-7.411, -4.362, 19.826], [-4.298, -1.088, 19.831], [-4.849, -4.967, 20.656], [-1.747, -1.678, 20.662], [-7.97, -8.336, 20.607], [-5.733, -9.377, 20.654], [-2.652, -6.029, 20.661], [-5.744, -2.722, 20.716]]}, "structure_relaxed_in_r2scan": {"lattice_angstrom": [[-6.212, 0.0, 0.0], [-3.106, -9.947, 0.0], [0.623, -4.933, 38.282]], "species": ["Co", "Si", "Co", "Co", "Si", "Si", "Si", "Co", "Si", "Co", "Co", "Si", "Co", "Co", "Si", "Co", "Si", "Si", "Co", "Si", "Si", "Co", "Co", "Si", "Si", "N", "Al", "N", "Al", "N", "Al", "Al", "N", "Al", "N", "Al", "N", "N", "N", "Al", "Al", "N", "N", "Al", "Al", "Al", "Al", "N", "N", "N", "N", "N", "Al", "Al", "N", "Al", "Al", "Al", "N", "Al", "N", "Al", "N", "Al", "N", "Al", "N", "Al", "N", "Al", "N", "Al", "N", "Al", "N", "Al", "N", "Al", "N", "Al", "N", "Al", "N", "Al", "N", "Al", "N", "Al", "N", "Al", "N", "Al", "N", "Al", "N", "Al", "N", "Al", "N", "Al", "N", "Al", "N", "Al", "N", "Al", "N", "Al", "N", "Al", "N", "Al", "N", "Al", "N", "Al", "N", "Al", "N", "Al", "N", "Al", "N", "Al", "N", "Al", "N", "Al", "N", "Al", "N", "Al", "N", "Al", "N", "Al", "N", "Al", "Al", "Al", "N", "Al", "N", "N", "N", "N", "N", "Al", "Al", "Al", "Al", "N", "N", "Al", "Al", "N", "N", "N", "Al", "N", "Al", "N", "Al", "Al", "N", "Al", "N", "Al", "N", "Si", "Si", "Co", "Co", "Si", "Si", "Co", "Si", "Si", "Co", "Si", "Co", "Co", "Co", "Si", "Co", "Co", "Si", "Si", "Si", "Si", "Co", "Co", "Co", "Si", "Co", "Co", "Co", "Si", "Si", "Si", "Si", "Si", "Si", "Co", "Co", "Co", "Co", "Co", "Co", "Si", "Si", "Si", "Si", "Si", "Si", "Co", "Co", "Co"], "cartesian_positions_angstrom": [[-5.472, -2.052, -16.404], [-1.413, -0.996, -16.399], [-5.492, -8.671, -16.346], [-2.384, -5.394, -16.337], [-7.625, -7.706, -16.279], [-4.511, -4.507, -16.311], [-7.044, -3.774, -15.642], [-3.024, -2.72, -15.606], [-3.928, -0.499, -15.48], [-3.113, -9.316, -15.446], [-6.138, -6.071, -15.44], [-3.971, -7.141, -15.418], [-0.966, -1.835, -14.388], [-7.051, -8.456, -14.223], [-4.793, -2.968, -14.316], [-3.995, -5.244, -14.099], [-8.013, -6.158, -14.054], [-4.972, -9.408, -13.958], [-6.427, -4.348, -13.511], [-2.392, -3.553, -13.558], [-5.503, -0.054, -13.473], [-3.387, -1.332, -13.301], [-3.318, -7.757, -13.188], [-5.633, -6.812, -13.117], [-6.162, -2.34, -12.579], [-6.12, -6.822, -11.311], [-3.153, -5.031, -11.307], [-3.084, -6.907, -11.267], [-6.241, -4.905, -11.24], [-3.126, -1.844, -11.16], [-3.113, -0.01, -11.204], [-3.1, -9.842, -11.127], [-6.224, -1.832, -10.952], [-7.72, -7.424, -10.431], [-4.655, -4.373, -10.326], [-4.615, -7.442, -10.36], [-1.617, -4.394, -10.324], [-4.684, -9.327, -10.306], [-7.726, -9.306, -10.297], [-4.599, -2.49, -10.246], [-1.643, -2.501, -10.264], [-7.742, -6.866, -8.578], [-4.65, -6.863, -8.549], [-4.658, -4.972, -8.533], [-7.779, -4.976, -8.533], [-4.64, 0.021, -8.509], [-1.563, 0.008, -8.51], [-4.647, -1.881, -8.473], [-1.573, -1.891, -8.484], [-6.217, -4.377, -7.637], [-3.103, -9.347, -7.633], [-3.111, -4.382, -7.617], [-3.089, -7.446, -7.658], [-6.204, -7.442, -7.645], [-6.205, -9.338, -7.609], [-6.216, -2.477, -7.616], [-3.109, -2.483, -7.585], [-3.107, -4.969, -5.829], [-3.102, -6.866, -5.844], [-6.213, -4.961, -5.837], [-6.212, -6.858, -5.839], [-3.106, -9.93, -5.834], [-6.213, -1.884, -5.824], [-6.211, -9.93, -5.824], [-3.106, -1.881, -5.808], [-4.659, -7.446, -4.931], [-4.659, -9.345, -4.931], [-7.765, -7.446, -4.931], [-7.765, -9.345, -4.931], [-1.553, -2.472, -4.931], [-1.553, -4.371, -4.931], [-4.659, -2.472, -4.931], [-4.659, -4.371, -4.931], [-1.553, -4.959, -3.138], [-7.765, -6.858, -3.138], [-4.659, -4.959, -3.138], [-4.659, -6.858, -3.138], [-7.765, -9.932, -3.138], [-4.659, -1.885, -3.138], [-4.659, -9.932, -3.138], [-1.553, -1.885, -3.138], [-3.106, -7.446, -2.242], [-3.106, -9.345, -2.242], [-6.212, -7.446, -2.242], [-6.212, -9.345, -2.242], [-6.212, -2.472, -2.242], [-6.212, -4.371, -2.242], [-3.106, -2.472, -2.242], [-3.106, -4.371, -2.242], [-6.212, -4.959, -0.448], [-6.212, -6.858, -0.448], [-3.106, -4.959, -0.448], [-3.106, -6.858, -0.448], [-6.212, -9.932, -0.448], [-3.106, -1.885, -0.448], [-3.106, -9.932, -0.448], [-6.212, -1.885, -0.448], [-7.765, -7.446, 0.448], [-7.765, -9.345, 0.448], [-4.659, -7.446, 0.448], [-4.659, -9.345, 0.448], [-4.659, -2.472, 0.448], [-4.659, -4.371, 0.448], [-1.553, -2.472, 0.448], [-1.553, -4.371, 0.448], [-4.659, -4.959, 2.242], [-4.659, -6.858, 2.242], [-1.553, -4.959, 2.242], [-7.765, -6.858, 2.242], [-4.659, -9.932, 2.242], [-1.553, -1.885, 2.242], [-7.765, -9.932, 2.242], [-4.659, -1.885, 2.242], [-6.212, -7.446, 3.138], [-6.212, -9.345, 3.138], [-3.106, -7.446, 3.138], [-3.106, -9.345, 3.138], [-3.106, -2.472, 3.138], [-3.106, -4.371, 3.138], [-6.212, -2.472, 3.138], [-6.212, -4.371, 3.138], [-3.106, -4.959, 4.931], [-3.106, -6.858, 4.931], [-6.212, -4.959, 4.931], [-6.212, -6.858, 4.931], [-3.106, -9.932, 4.931], [-6.212, -1.885, 4.931], [-6.212, -9.932, 4.931], [-3.106, -1.885, 4.931], [-4.658, -7.447, 5.836], [-4.658, -9.345, 5.836], [-7.766, -7.454, 5.829], [-7.761, -9.352, 5.842], [-1.552, -2.469, 5.825], [-1.554, -4.368, 5.812], [-4.659, -2.47, 5.834], [-4.66, -4.371, 5.826], [-7.77, -4.966, 7.592], [-4.662, -4.962, 7.621], [-1.541, 0.02, 7.643], [-1.547, -1.877, 7.612], [-4.64, 0.017, 7.654], [-7.766, -6.864, 7.614], [-4.656, -1.884, 7.632], [-4.654, -6.861, 7.632], [-6.231, -4.372, 8.49], [-3.098, -4.365, 8.487], [-6.221, -2.475, 8.512], [-3.09, -2.463, 8.512], [-6.217, -7.46, 8.521], [-3.096, -7.451, 8.537], [-3.093, -9.344, 8.543], [-6.186, -9.35, 8.568], [-6.303, -4.976, 10.271], [-3.055, -4.963, 10.271], [-3.077, -1.841, 10.3], [-6.235, -1.863, 10.308], [-6.251, -6.874, 10.3], [-6.157, 0.024, 10.356], [-3.082, -6.851, 10.335], [-3.061, 0.041, 10.42], [-4.682, -4.313, 11.001], [-4.656, -2.366, 11.145], [-1.565, -2.474, 11.201], [-1.578, -4.308, 11.172], [-4.672, -7.394, 11.227], [-7.735, -9.392, 11.259], [-7.772, -7.515, 11.299], [-4.56, -9.316, 11.293], [-4.672, -4.911, 12.611], [-4.108, -9.255, 13.107], [-4.925, -0.367, 13.205], [-1.912, -3.835, 13.275], [-7.01, -6.048, 13.476], [-3.968, -2.566, 13.541], [-4.869, -6.907, 13.509], [-6.498, -2.025, 13.963], [-6.391, -8.746, 14.127], [-8.611, -7.735, 14.169], [-3.124, -5.555, 14.25], [-2.404, -1.01, 14.218], [-5.662, -4.156, 14.363], [-0.249, -0.076, 15.395], [-4.343, -0.982, 15.465], [-3.354, -3.439, 15.501], [-6.45, -6.757, 15.55], [-4.294, -7.749, 15.548], [-7.467, -4.382, 15.583], [-7.981, -8.335, 16.305], [-1.748, -1.655, 16.309], [-5.768, -9.38, 16.382], [-5.746, -2.651, 16.402], [-2.668, -6.069, 16.43], [-4.895, -4.986, 16.364], [-4.85, -7.001, 17.626], [-1.772, -3.633, 17.637], [-4.878, -0.348, 17.6], [-3.89, -9.362, 17.66], [-6.99, -6.008, 17.694], [-3.894, -2.687, 17.682], [-6.427, -8.734, 18.467], [-3.345, -5.405, 18.501], [-6.432, -2.099, 18.496], [-2.439, -7.695, 18.508], [-5.548, -4.347, 18.541], [-2.432, -1.052, 18.526], [-6.452, -6.743, 19.753], [-3.354, -3.404, 19.784], [-0.227, -0.13, 19.769], [-4.309, -7.714, 19.81], [-7.435, -4.351, 19.821], [-4.315, -1.078, 19.828], [-4.879, -4.966, 20.65], [-1.778, -1.691, 20.647], [-7.988, -8.336, 20.581], [-5.762, -9.389, 20.628], [-2.691, -6.016, 20.643], [-5.78, -2.711, 20.703]]}}], "notes_on_the_results": {"notes": ["the search could add or remove atoms at the chemical potentials given, as if from a reservoir, and the interface energy includes what that gained; had the two crystals been their only source, with pure elements left over, the same cells would give 2.88 J/m², or less if those elements reacted in turn"]}, "run_times": ["structure search with the learned potential PET-MAD (218 atoms): 950 s on 16 vCPUs (AMD EPYC).", "r²SCAN relaxation in our DFT code (218 atoms): 447 s on 16 vCPUs (Intel Xeon).", "r²SCAN single point in our DFT code (218 atoms): 1,530 s on 16 vCPUs (AMD EPYC)."]}